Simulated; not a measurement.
{"formula": "V(CO3)2", "space_group": "P2_1/c", "property": "refractive index and optical absorption", "method": {"name": "r²SCAN+U by independent particles, moved to HSE06's gap, without excitons, local fields, phonons or spin–orbit coupling", "program": "dft", "known_error": "We have no test on magnets, and in our tests on 54 other crystals with direct gaps over 1.2 eV, it missed the refractive index measured below the gap by 3% on average."}, "notes": ["The onsets share the error of HSE06's gap. In our tests on seven magnetic oxides of Ti or V, HSE06's gap was 0.9 to 2.2 eV wider than the measured one.", "The remaining notes are on the crystal's structure and ground state.", "r²SCAN+U can choose the wrong magnetic order, or give one to a crystal that really has none.", "A U can give moments to a compound with one d electron that really has none, as it does the metal SrVO₃, and VO₂, whose ions really pair."], "caution": "Some of these results are doubtful; see the notes after them.", "structure": {"cell": {"a": 4.556, "b": 5.454, "c": 9.163, "beta": 120.24}, "sites": [["V", "2a", 0, 0, 0], ["C", "4e", 0.331, 0.2306, 0.8251], ["O", "4e", 0.0717, 0.1941, 0.8376], ["O", "4e", 0.3093, 0.2043, 0.1863], ["O", "4e", 0.3654, 0.7021, 0.5449]], "relaxed_in": "r²SCAN+U (U = 1 eV on V)", "starting_structure": "a calculated one from the Alexandria database"}, "values": {"refractive_index_at_long_wavelengths": 1.99, "electronic_permittivity": 3.95, "refractive_index_at_589_nm": 2.1, "refractive_index_at_589_nm_by_polarisation": {"along b": 1.89, "at 3° from c": 2.11, "nearly perpendicular to the bc plane": 2.28}, "birefringence_at_long_wavelengths": 0.346, "birefringence_at_589_nm": 0.386, "abbe_number": null, "onset_of_direct_absorption_at_1_per_μm_eV": 2.8, "onset_above_band_gap_eV": 0.2, "onset_of_direct_absorption_at_10_per_μm_eV": 2.93, "direct_absorption_at_589_nm_per_μm": 0, "efficiency_of_an_ideal_solar_cell_0.5_μm_thick_by_direct_absorption_percent": 6.6}, "ground_state": {"method": "r²SCAN+U", "program": "dft", "energy_above_hull_meV_per_atom": 53, "magnetic_order": "ferromagnetic"}, "notes_on_the_results": {"notes": ["Every transition is moved up by 1.51 eV, which makes the least direct gap 2.71 eV, as in HSE06. The band gap in HSE06 is 2.60 eV, and without phonons nothing is absorbed between the two.", "The transition across r²SCAN+U's least direct gap, at Γ, is forbidden or nearly so: its Kane energy 2|p|²/m is under 0.01 eV. The first transition at that point whose mean Kane energy is 1 eV or more lies 2.35 eV higher.", "The polarisations' onsets lie close together: their spread, from where one reaches 1 per μm to where all do, is 0.03 eV.", "Up to 10 eV, the mean ε₂, smoothed by 0.1 eV, has 6 peaks, of which the lowest in energy and the most prominent are 1.4 at 3.0 eV, 2.6 at 4.1 eV, 4.0 at 5.3 eV and 3.8 at 7.0 eV.", "The mean index rises by 0.1270 from 656 to 486 nm, for an Abbe number of 8.7, which doesn't count, since the crystal absorbs at or near those wavelengths.", "Sunlight (AM1.5G) offers 5.0 mA/cm² above the band gap of 2.60 eV, of which a film 500 nm thick on a mirror, with no reflection at its front, absorbs 3.1 by direct transitions. With only the radiative loss of a perfect absorber with that gap, a film's efficiency would be 6.6%. That is as uncertain as the absorption near the edge.", "The shift exceeds the gap that it corrects, so the strength of the absorption near the edge is uncertain. Where that absorption is strong, the index is uncertain too, even at long wavelengths. In a magnet one shift for all transitions is crude, and those within an ion's own shell, which colour many such crystals, are missing."]}, "run_times": {"this_property": ["HSE06 single point with band energies (18 atoms, 40 k-points, bands at 6 k-points, spin-polarised): 46 s on 16 vCPUs (AMD EPYC).", "r²SCAN+U single point with independent-particle optics (18 atoms, 192 k-points, 115 bands, k·p interpolation between the k-points, spin-polarised): 47 s on 16 vCPUs (AMD EPYC).", "r²SCAN+U single point with independent-particle optics (18 atoms, 192 k-points, 1 k-point for the optics, 33 empty bands, spin-polarised): 43 s on 16 vCPUs (AMD EPYC).", "Together these used 36 vCPU-minutes."]}}